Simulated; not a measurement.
{"formula": "Nb3MnB7", "space_group": "Cmcm", "property": "Bader charges", "method": {"name": "r²SCAN, with Bader's analysis of the density", "program": "our DFT code", "known_error": "In our tests on over 100 crystals, our DFT code's and VASP's mean charges of an element differed by 0.01 e in the median, and by about 0.3 e at most, in perchlorates, where our DFT code's match a calculation with all the electrons."}, "notes": ["Sites are numbered by element in the order of the structure's list, and are given only where an element's atoms differ by 0.05 e or more.", "A Bader charge is not an oxidation state: in a salt it's usually smaller, and in an alloy it also counts how the atoms share the space.", "Our own script averages the atoms' charges, and gives any maximum of the density on a bond between two like atoms of a non-metal or metalloid to those atoms.", "Electrons between the atoms, as in an electride, count as an atom's unless the density has a maximum there.", "The remaining notes are on the crystal's structure and ground state.", "r²SCAN can give a metal moments that are too large, or that the real one lacks, and can choose the wrong order."], "values": {"mean_charges_e": {"Nb": 1.41, "Mn": 0.62, "B": -0.69}, "charges_of_unlike_sites_e": {"Nb1": 1.34, "Nb2": 1.44, "B1": -0.9, "B2": -0.7, "B3": -0.62, "B4": -0.65}, "mean_basin_volumes_Å3": {"Nb": 11.9, "Mn": 8.5, "B": 8.0}}, "structure": {"cell": {"a": 3.157, "b": 14.38, "c": 8.851}, "sites": [["Nb", "4c", 0, 0.2483, 0.25], ["Nb", "8f", 0, 0.1071, 0.5535], ["Mn", "4c", 0, 0.0477, 0.25], ["B", "4c", 0, 0.4337, 0.25], ["B", "8f", 0, 0.2724, 0.5332], ["B", "8f", 0, 0.3671, 0.651], ["B", "8f", 0, 0.4851, 0.5931]], "relaxed_in": "r²SCAN", "starting_structure": "a calculated one from the Alexandria database"}, "ground_state": {"method": "r²SCAN", "program": "our DFT code", "energy_above_hull_meV_per_atom": 28, "magnetic_order": "antiferromagnetic"}, "run_times": {"this_property": ["Our DFT code, r²SCAN single point with Bader charges (44 atoms, 240 k-points, spin-polarised): 98 s on 16 vCPUs (AMD EPYC)."]}}